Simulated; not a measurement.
{"formula": "Zr2Ga", "space_group": "I4/mcm", "property": "a calculation that gave no result", "of": "relaxed structure and ground state", "method": {"name": "AM05", "program": "VASP 6.6.1", "in_general": "The crystal is relaxed with density functional theory in VASP, a plane-wave PAW code, using AM05, a GGA functional, with spin. DFT starts from a learned potential's guess (PET-MAD or PET-OMat) where that lies near the starting structure, and from the starting structure too where the guess goes far. A few collinear magnetic orders are tried wherever a moment survives, and the relaxation keeps the starting symmetry unless such an order lowers it. All this is at 0 K, for perfectly ordered crystals, without zero-point energy, spin–orbit coupling, a Hubbard U or long-range dispersion forces. VASP gives the energies, forces and stresses, and our own optimiser moves the atoms and the cell, with the stress corrected for the finite cutoff."}, "notes": ["Its times may leave out other runs that it had begun."], "structure": {"relaxed_in": null, "starting_structure": "a measured one from the Crystallography Open Database", "before_relaxation": {"space_group": "I4/mcm", "cell": {"a": 6.708, "c": 5.437}, "sites": [["Zr", "8h", 0.1543, 0.6543, 0], ["Ga", "4a", 0, 0, 0.25]]}}, "notes_on_the_results": {"notes": ["The electrons did not reach self-consistency."]}, "run_times": {"this_calculation": ["VASP, AM05 single point, with its SCF unconverged, 2 runs (6 atoms, 45 k-points, spin-polarised, light settings): 5.7 min each on 16 vCPUs (Intel Xeon).", "VASP, check of an input that wasn't run, unfinished: 2 s on 16 vCPUs (AMD EPYC).", "Together these used 3.0 vCPU-hours."]}}